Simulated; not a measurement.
{"series": "Loss of Me from GeMeₙH₄₋ₙ as a radical, in the gas", "what_changes": "the number of Me ligands, n", "about": "These values are gathered from the members' own records, and the series may have further members that aren't given here. A pair of members is compared in the methods that have both. The methods disagree on it if two put it in opposite orders, each by more than any stated margin, and it's otherwise too close to tell if one is within that margin. Signs are counted likewise. A percentage is null where the mean size is within the margin. Agreement between methods doesn't show that they're right.", "quantities": [{"quantity": "the reaction's enthalpy at 298 K, in kJ/mol", "methods_and_checks": ["Single points, in Gaussian bases, on PBE0-D3(BJ) structures, with shared vibrational and spin–orbit terms. CCSD(T) is in a triple-zeta basis, with MP2's correction to quadruple zeta. A member may never have been made. The check that follows covers only the members that are marked as within it. On 36 measured main-group bond enthalpies (nearly all to H, halogens or alkyls, and none of them to Ga or In), ωB97M-V is off by a mean of 10 kJ/mol (3.1%), and passes the marks that were set beforehand."], "members": [{"member": "GeH3Me", "note": "It's within the check.", "ωB97M-V": 325.5, "PBE0-D3(BJ)": 319.9, "r²SCAN-D4": 302.6, "ωB97M(2)": 333.0, "CCSD(T)": 327.4}, {"member": "GeH2Me2", "note": "It's within the check.", "ωB97M-V": 329.4, "PBE0-D3(BJ)": 322.7, "r²SCAN-D4": 305.8, "ωB97M(2)": 336.8, "CCSD(T)": 331.8}, {"member": "GeHMe3", "note": "It's within the check.", "ωB97M-V": 333.7, "PBE0-D3(BJ)": 326.0, "r²SCAN-D4": 309.2, "ωB97M(2)": 340.9, "CCSD(T)": 336.3}, {"member": "GeMe4", "note": "It's within the check.", "ωB97M-V": 337.6, "PBE0-D3(BJ)": 328.8, "r²SCAN-D4": 312.0, "ωB97M(2)": 344.4, "CCSD(T)": 340.0}], "agreement": {"margin": 4.0, "all methods": {"on_each_member's_sign": {"agree": 4, "disagree": 0}, "on_each_pair's_order": {"agree": 3, "disagree": 0, "too_close_to_tell": 3}}, "PBE0-D3(BJ) against ωB97M-V": {"on_each_member's_sign": {"agree": 4, "disagree": 0}, "on_each_pair's_order": {"agree": 3, "disagree": 0, "too_close_to_tell": 3}, "mean_difference": -7.2, "mean_absolute_difference_as_percent_of_the_mean_size": 2.2, "mean_absolute_difference_in_changes_between_members_as_percent_of_their_mean_size": 26.1}, "r²SCAN-D4 against ωB97M-V": {"on_each_member's_sign": {"agree": 4, "disagree": 0}, "on_each_pair's_order": {"agree": 3, "disagree": 0, "too_close_to_tell": 3}, "mean_difference": -24.1, "mean_absolute_difference_as_percent_of_the_mean_size": 7.3, "mean_absolute_difference_in_changes_between_members_as_percent_of_their_mean_size": 22.2}, "ωB97M(2) against ωB97M-V": {"on_each_member's_sign": {"agree": 4, "disagree": 0}, "on_each_pair's_order": {"agree": 4, "disagree": 0, "too_close_to_tell": 2}, "mean_difference": 7.22, "mean_absolute_difference_as_percent_of_the_mean_size": 2.2, "mean_absolute_difference_in_changes_between_members_as_percent_of_their_mean_size": 5.7}, "CCSD(T) against ωB97M-V": {"on_each_member's_sign": {"agree": 4, "disagree": 0}, "on_each_pair's_order": {"agree": 4, "disagree": 0, "too_close_to_tell": 2}, "mean_difference": 2.33, "mean_absolute_difference_as_percent_of_the_mean_size": 0.7, "mean_absolute_difference_in_changes_between_members_as_percent_of_their_mean_size": 5.2}}}, {"quantity": "the length of the bond that breaks, in Å", "methods_and_checks": ["Relaxed in PBE0-D3(BJ), in the DFT code. On 33 measured gas-phase bond lengths, PBE0-D3(BJ) is off by a mean of 0.009 Å (0.5%), and passes the marks that were set beforehand."], "members": [{"member": "GeH3Me", "PBE0-D3(BJ)": 1.946}, {"member": "GeH2Me2", "PBE0-D3(BJ)": 1.948}, {"member": "GeHMe3", "PBE0-D3(BJ)": 1.95}, {"member": "GeMe4", "PBE0-D3(BJ)": 1.952}]}]}